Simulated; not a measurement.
{"formula": "C16H32CuN14O6", "space_group": "P-1", "property": "Bader charges", "method": {"name": "r²SCAN+rVV10, with Bader's analysis of the density", "program": "our DFT code", "known_error": "In our tests on over 100 crystals, our DFT code's and VASP's mean charges of an element differed by 0.01 e in the median, and by about 0.3 e at most, in perchlorates, where our DFT code's match a calculation with all the electrons."}, "notes": ["Sites are numbered by element in the order of the structure's list, and are given only where an element's atoms differ by 0.05 e or more.", "A Bader charge is not an oxidation state: in a salt it's usually smaller, and in an alloy it also counts how the atoms share the space.", "Our own script averages the atoms' charges, and gives any maximum of the density on a bond between two like atoms of a non-metal or metalloid to those atoms.", "The remaining notes are on the crystal's structure and ground state.", "Without a U, the gap in r²SCAN+rVV10 of a compound with moments on an open d shell can be several times too narrow.", "r²SCAN+rVV10 can choose the wrong magnetic order, or give one to a crystal that really has none."], "caution": "The crystal's structure or ground state is in some doubt; see the notes after the results.", "structure": {"cell": {"a": 7.432, "b": 8.127, "c": 10.777, "alpha": 109.11, "beta": 97.02, "gamma": 97.59}, "sites": [["Cu", "1a", 0, 0, 0], ["C", "2i", 0.1221, 0.664, 0.3702], ["C", "2i", 0.1247, 0.8544, 0.6026], ["C", "2i", 0.1686, 0.7015, 0.9775], ["C", "2i", 0.1835, 0.0302, 0.6958], ["C", "2i", 0.265, 0.9719, 0.4419], ["C", "2i", 0.2756, 0.1647, 0.6617], ["C", "2i", 0.3252, 0.859, 0.021], ["C", "2i", 0.3933, 0.2846, 0.4973], ["O", "2i", 0.0436, 0.7266, 0.6236], ["O", "2i", 0.304, 0.9396, 0.33], ["O", "2i", 0.3883, 0.3976, 0.1402], ["N", "2i", 0.0141, 0.7446, 0.9015], ["N", "2i", 0.1719, 0.8374, 0.4769], ["N", "2i", 0.1709, 0.1001, 0.8266], ["N", "2i", 0.2543, 0.0175, 0.094], ["N", "2i", 0.2519, 0.267, 0.8674], ["N", "2i", 0.3113, 0.1394, 0.5359], ["N", "2i", 0.3185, 0.3121, 0.7687], ["H", "2i", 0.033, 0.674, 0.2858], ["H", "2i", 0.039, 0.7369, 0.8085], ["H", "2i", 0.0508, 0.5718, 0.4093], ["H", "2i", 0.1072, 0.3394, 0.1123], ["H", "2i", 0.1232, 0.6819, 0.0652], ["H", "2i", 0.2125, 0.5811, 0.919], ["H", "2i", 0.2453, 0.6194, 0.3359], ["H", "2i", 0.251, 0.0184, 0.1888], ["H", "2i", 0.2903, 0.3131, 0.4297], ["H", "2i", 0.3366, 0.133, 0.1025], ["H", "2i", 0.3533, 0.3732, 0.044], ["H", "2i", 0.3693, 0.8774, 0.9326], ["H", "2i", 0.4428, 0.8379, 0.0817], ["H", "2i", 0.4401, 0.4002, 0.5875], ["H", "2i", 0.494, 0.4964, 0.1725], ["H", "2i", 0.5089, 0.2486, 0.4476]], "relaxed_in": "r²SCAN+rVV10", "starting_structure": "a measured one from the Crystallography Open Database"}, "values": {"mean_charges_e": {"Cu": 1.07, "C": 0.76, "O": -1.25, "N": -0.93, "H": 0.23}, "charges_of_unlike_sites_e": {"C1": 0.29, "C2": 1.41, "C3": 0.33, "C4": 0.48, "C5": 1.92, "C6": 1.01, "C7": 0.34, "C8": 0.32, "N1": -1.15, "N2": -1.25, "N3": -0.67, "N4": -1.15, "N5": -0.18, "N6": -1.33, "N7": -0.78, "H1": 0.06, "H2": 0.45, "H3": 0.12, "H4": 0.44, "H5": 0.03, "H6": 0.05, "H7": 0.06, "H8": 0.46, "H9": 0.08, "H10": 0.44, "H11": 0.61, "H12": 0.02, "H13": 0.04, "H14": 0.07, "H15": 0.62, "H16": 0.06}, "mean_basin_volumes_Å3": {"Cu": 10.5, "C": 7.5, "O": 18.7, "N": 12.5, "H": 5.0}}, "ground_state": {"method": "r²SCAN+rVV10", "program": "our DFT code", "energy_above_hull_meV_per_atom": 162, "magnetic_order": "ferromagnetic", "kind_of_order_is_decided_in_this_method": false}, "notes_on_the_results": {"notes": ["The basins leave out 4% of the cell, where the density is under 0.001 electrons per bohr³.", "The remaining notes are on the crystal's structure and ground state.", "The magnetic order is undecided, since the lowest states are too close to rank with confidence. The spins lie 7.4 Å or more apart and hardly couple, so they would be paramagnetic at all but the lowest temperatures."]}, "run_times": {"this_property": ["Our DFT code, r²SCAN+rVV10 single point with Bader charges (69 atoms, 96 k-points, spin-polarised): 3.1 min on 16 vCPUs (AMD EPYC)."]}}